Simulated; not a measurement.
{"formula": "V6Mo3Cr", "space_group": "P2_1/m", "property": "orbital make-up of the electronic states", "method": {"name": "r²SCAN, with Löwdin's projections of the states", "program": "our DFT code", "known_error": "In our tests on 61 crystals, our DFT code and VASP agreed within 0.05 eV on a centre and 1 point on a share nine times in ten, but another choice of orbitals often changes a share by 10 to 60% of itself, and typically moves a centre by 0.1 eV, or by 0.3 for an early metal's d and 0.7 for a metal's p."}, "notes": ["Our DFT code projects the states on free atoms' orbitals, made orthogonal by Löwdin's method, and our own script averages over energy, so counts and shares are approximate.", "A shell's centre is the mean energy of the middle 80% of its filled states, over all its element's atoms, and its marks are the means around their 10% and 90% points. Its count includes its share of the bonds, so a formally empty shell has one too.", "Energies are from the Fermi level, and states are counted down to −17 eV. A shell may have gaps between its marks, so its centre is a mean and needn't be a level. Weight in a distant band can pull a mark far out, and the centre too.", "Densities of states are of both spins, and are converged to about 5%, except beside narrow peaks and in dips. Those at the Fermi level are averaged over about 0.1 eV, so beside a steep edge they take in its tail.", "The rest of the states lies in shells that aren't named, such as most elements' outer s, or in no orbital, as between the atoms. Most metals' empty p shells aren't projected on, so their neighbours' counts and shares take in part of that weight.", "The remaining notes are on the crystal's structure and ground state.", "r²SCAN puts the magnetic metals Cr, Fe and Co too low in energy beside many of their compounds, so one that has been made can seem unstable, most of all where that element is among its competing phases.", "r²SCAN can give a metal moments that are too large, or that the real one lacks, and can choose the wrong order."], "values": {"filled_shells": {"V 3d": {"electrons_per_atom": 3.9, "centre_eV": -1.58, "lower_mark_eV": -3.4, "upper_mark_eV": -0.3}, "Mo 4d": {"electrons_per_atom": 5.4, "centre_eV": -2.22, "lower_mark_eV": -3.8, "upper_mark_eV": -0.6}, "Cr 3d": {"electrons_per_atom": 5.1, "centre_eV": -1.72, "lower_mark_eV": -3.2, "upper_mark_eV": -0.5}}, "states_at_the_fermi_level_per_eV_per_atom": 0.89, "mean_states_per_eV_per_atom_in_ranges_from_the_fermi_level": {"−1.5 to 0 eV": 1.43, "−0.3 to 0 eV": 1.08, "0 to 0.3 eV": 0.74, "0 to 1.5 eV": 0.69}, "shares_at_the_fermi_level_percent": {"V 3d": 60, "Mo 4d": 15, "Cr 3d": 9, "the rest": 15}, "states_at_the_fermi_level_per_eV_per_atom_of_its_element": {"V 3d": 0.9, "Mo 4d": 0.45, "Cr 3d": 0.84}}, "structure": {"cell": {"a": 7.418, "b": 4.225, "c": 9.188, "beta": 106.24}, "sites": [["V", "2e", 0.0497, 0.25, 0.3974], ["V", "2e", 0.1485, 0.25, 0.7059], ["V", "2e", 0.2442, 0.25, 1.0008], ["V", "2e", 0.4504, 0.25, 0.6008], ["V", "2e", 0.6514, 0.25, 0.1968], ["V", "2e", 0.8544, 0.25, 0.803], ["Mo", "2e", 0.3461, 0.25, 0.2999], ["Mo", "2e", 0.5492, 0.25, 0.8992], ["Mo", "2e", 0.757, 0.25, 0.4964], ["Cr", "2e", 0.9504, 0.25, 0.0975]], "relaxed_in": "r²SCAN", "starting_structure": "a calculated one from the Alexandria database"}, "ground_state": {"method": "r²SCAN", "program": "our DFT code", "energy_above_hull_meV_per_atom": 31, "magnetic_order": "ferrimagnetic"}, "notes_on_the_results": {"notes": ["Within 1.5 eV of the Fermi level the density of states, per eV and atom and averaged over about 0.1 eV, is highest (1.68) at −0.60 eV. Within 1.5 eV of the Fermi level it is lowest (0.54) at +0.65 eV."]}, "run_times": {"this_property": ["Our DFT code, r²SCAN single point with density of states (20 atoms, 180 k-points, 1,152-point k-mesh for the density of states, spin-polarised): 3.8 min on 16 vCPUs (AMD EPYC)."]}}